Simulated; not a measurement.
{"material": "amorphous Al₅₉Ti₂₉Zr₁₂ oxide", "nominal_atomic_percent": {"Al": 21.81, "O": 63.03, "Ti": 10.72, "Zr": 4.44}, "how_its_cells_were_made": "The learned potential PET-MAD-S 1.6 cooled 6 melts of about 101 atoms (starting temperature 3100 to 3500 K) at 67 to 77 K/ps, with its pressure corrected to DFT's, to 45% of their starting temperature, and then to 300 K in a few ps. VASP, in r²SCAN+rVV10 without spin, then relaxed each glass's atoms and volume at 0 K. Springs kept the hot anions from pairing. So fast a quench leaves more disorder than a real glass has, and the composition may really crystallise or unmix.", "cell": "Number 6 of 6. One cell's values scatter about the glass's.", "atoms_in_the_cell": {"Al": 22, "O": 65, "Ti": 11, "Zr": 5}, "structure": {"method": "A learned potential's quench, last relaxed in r²SCAN+rVV10 by our DFT code.", "cubic_cell_side_angstrom": 10.42, "positions_angstrom": {"Al": [[2.43, 0.58, 0.87], [5.23, 5.01, 5.68], [4.85, 10.41, 6.83], [4.27, 7.21, 0.11], [5.1, 1.4, 1.81], [4.83, 8.4, 2.53], [3.92, 2.04, 9.08], [2.51, 9.55, 8.55], [9.64, 6.92, 10.13], [3.11, 10.14, 3.98], [10.27, 2.36, 3.9], [1.02, 1.8, 8.71], [10.11, 9.64, 9.35], [9.27, 2.55, 6.44], [1.89, 7.92, 0.73], [8.24, 9.8, 6.86], [9.25, 5.65, 2.47], [5.52, 4.35, 9.0], [0.94, 3.28, 1.08], [0.31, 10.01, 5.24], [2.33, 4.98, 9.68], [6.74, 10.04, 3.68]], "O": [[8.06, 7.65, 0.07], [3.79, 0.33, 8.25], [9.32, 6.0, 8.49], [5.2, 5.09, 1.65], [2.46, 2.32, 7.9], [1.25, 3.92, 5.57], [10.25, 9.47, 3.59], [2.62, 4.17, 1.04], [9.1, 5.55, 0.71], [3.72, 3.99, 9.05], [0.22, 7.65, 1.19], [3.29, 5.23, 3.74], [2.59, 6.66, 10.1], [6.68, 0.33, 10.2], [5.21, 6.05, 9.58], [5.18, 10.21, 2.59], [0.02, 1.34, 5.35], [7.61, 9.32, 5.23], [8.26, 3.97, 7.25], [5.64, 1.67, 6.75], [10.31, 2.83, 7.91], [9.59, 2.92, 0.76], [3.71, 8.43, 4.0], [6.1, 3.79, 4.64], [2.37, 0.22, 2.52], [1.77, 5.38, 7.85], [5.88, 5.08, 7.39], [4.3, 2.49, 3.01], [2.0, 9.62, 5.27], [8.53, 9.55, 8.63], [1.48, 6.76, 5.41], [8.98, 3.33, 4.79], [0.4, 5.54, 3.06], [6.25, 8.18, 3.61], [8.62, 7.25, 2.99], [8.3, 2.02, 9.38], [0.71, 4.39, 10.02], [6.66, 2.25, 1.76], [9.92, 9.05, 6.48], [3.98, 1.38, 0.4], [8.24, 1.18, 6.9], [4.06, 6.32, 6.23], [7.16, 4.56, 9.81], [9.78, 10.15, 0.6], [6.63, 1.36, 4.23], [2.23, 9.48, 10.34], [6.89, 7.39, 7.86], [1.05, 3.0, 2.85], [3.99, 3.68, 5.95], [5.78, 7.76, 1.02], [4.18, 0.53, 5.15], [4.62, 8.34, 9.12], [5.65, 2.55, 9.01], [7.76, 4.72, 2.63], [9.03, 6.63, 5.96], [2.18, 8.21, 7.43], [8.92, 1.82, 2.9], [3.42, 7.86, 1.59], [6.43, 9.99, 7.68], [1.44, 1.81, 0.04], [0.25, 7.98, 9.12], [4.6, 8.65, 6.57], [0.91, 0.09, 8.42], [6.66, 6.18, 5.39], [7.87, 9.92, 2.29]], "Ti": [[3.84, 4.17, 2.36], [7.52, 3.0, 3.52], [1.56, 5.23, 4.32], [6.93, 1.33, 8.4], [7.85, 5.72, 7.09], [7.62, 7.5, 4.61], [5.12, 7.08, 7.71], [5.12, 2.19, 5.11], [3.07, 7.93, 5.68], [9.44, 8.93, 2.16], [2.44, 3.92, 6.97]], "Zr": [[6.91, 5.88, 0.88], [0.35, 7.12, 7.19], [8.32, 1.29, 0.97], [9.18, 3.94, 9.4], [6.71, 8.87, 9.58]]}}, "density": {"method": "The volume that VASP's r²SCAN+rVV10 gave after the learned potential's quench.", "known_error": "It was 4% from the measured density (root mean square) in 45 oxide glasses and dense films.", "g_per_cm3": 3.84}, "thermal_conductivity": {"method": "Calculated by the harmonic theory of Allen and Feldman, in r²SCAN+rVV10 without spin, by our plane-wave PAW DFT code. That relaxed the cell's atoms again at its volume, to 0.003 eV/Å, and found its force constants by perturbation theory, at 500 eV and Γ. They were interpolated to 4×4×4 wavevectors, with the long-ranged forces of the Born charges. A mode's diffusivity sums its couplings to the others by the heat flux, and we gave that sum's delta function a Gaussian's standard deviation of 1.3 meV, which is four spacings of the lower half of the modes. The modes have Bose–Einstein statistics, and the structure is frozen at every temperature. Anharmonicity, the long free paths of sound waves, any electrons' heat and a film's interfaces are left out.", "known_error": "It usually reads low, and it failed its check on films. For about 55 bulk oxide glasses at room temperature, it gave a median 0.8 of the measured value, and 0.65 to 1.1 for eight in ten. About a quarter of those were measured as diffusivities, which we multiplied by our own heat capacities. For 19 oxide and nitride films the median was 0.8 too, but that range was 0.5 to 1.6, and it predicted the changes between one laboratory's films no better than assuming none. In–Zn and In–Ga–Zn oxides read 0.45 to 0.75, and no oxide of Hf or Zr could be checked. Other temperatures are nearly unchecked, and the cold values can be much lower still, as Si₃N₄'s was at 100 K.", "at_300_k_w_per_m_k": 1.3, "along_x_y_and_z_at_300_k_w_per_m_k": [1.3, 1.26, 1.34], "by_temperature_w_per_m_k": {"100 K": 0.524, "150 K": 0.807, "200 K": 1.02, "250 K": 1.18, "300 K": 1.3, "400 K": 1.45, "500 K": 1.53, "600 K": 1.59}}, "dielectric_response": {"method": "Perturbation theory in r²SCAN+rVV10 by our DFT code, on a shifted 2×2×2 mesh, with the ions' part from the harmonic modes at Γ. One soft mode can dominate that part in a cell.", "known_error": "These weren't themselves checked against measurements. In 356 oxide cells both constants were a median 2% above those of a method in VASP, whose static constant erred by about 25% against measured oxides. That one was 1.6 to 1.8 times too high for five of nine films with much La or Zr, and only 0.4 to 0.6 of the four highest measured constants, those of Nb₂O₅, SrTa₂O₆, LaLuO₃ and a bismuth borate.", "electronic_dielectric_constant": 3.92, "static_dielectric_constant": 15.7, "mean_born_charges_e": {"Al": 3.04, "O": -2.17, "Ti": 4.48, "Zr": 4.94}}, "run_times": ["r²SCAN+rVV10 relaxation, perturbation theory with a field and Allen–Feldman sums in our DFT code (103 atoms): 472 s on 16 vCPUs (AMD EPYC)."]}